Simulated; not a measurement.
{"formula": "C12H9ClN2O2Ru", "space_group": "P-1", "property": "spin–orbit splittings at the band edges", "method": {"name": "r²SCAN with spin–orbit coupling", "program": "dft", "known_error": "In our tests on 11 semiconductors with no atom heavier than tellurium, r²SCAN's split-off energies were typically 5% under the measured ones (in Carrier and Wei, arXiv:cond-mat/0403409), while its gaps are usually too narrow, and its spin splittings have had only one test against measurement (Sakano et al., arXiv:1205.3005)."}, "notes": ["The bands, and so the gap, were made self-consistent with spin–orbit coupling, with no atom moved.", "The crystal has an inversion, which with time reversal keeps every level twofold, so no band's spins are split.", "Coordinates of k are in the reciprocal axes of the conventional cell.", "The remaining notes are on the crystal's structure and ground state.", "In a crystal of molecules, the gap in r²SCAN+rVV10 was typically 35 to 45% narrower than by G₀W₀ in our tests."], "structure": {"cell": {"a": 6.268, "b": 7.969, "c": 12.256, "alpha": 87.11, "beta": 82.21, "gamma": 78.3}, "sites": [["N", "2i", 0.0298, 0.0739, 0.1916], ["N", "2i", 0.3484, 0.9717, 0.7004], ["H", "2i", 0.0857, 0.5429, 0.6862], ["H", "2i", 0.1684, 0.0782, 0.4623], ["H", "2i", 0.251, 0.0315, 0.9073], ["H", "2i", 0.2597, 0.4846, 0.2042], ["H", "2i", 0.3088, -0.022, 0.0868], ["H", "2i", 0.2657, 0.3572, 0.4934], ["H", "2i", 0.3808, 0.5792, 0.6024], ["H", "2i", 0.4664, 0.2402, 0.0853], ["H", "2i", 0.4194, 0.8745, 0.3351], ["Ru", "2i", 0.1271, 0.1374, 0.8134], ["C", "2i", -0.0008, 0.3535, 0.2608], ["C", "2i", 0.0685, 0.7467, 0.0751], ["C", "2i", 0.0828, 0.7947, 0.7448], ["C", "2i", 0.1961, 0.3693, 0.1986], ["C", "2i", 0.2227, 0.088, 0.1341], ["C", "2i", 0.2914, 0.8209, 0.6838], ["C", "2i", 0.306, 0.2937, 0.8219], ["C", "2i", 0.3101, 0.2344, 0.1338], ["C", "2i", 0.3198, 0.1103, 0.4216], ["C", "2i", 0.3764, 0.2653, 0.4394], ["C", "2i", 0.4274, 0.7, 0.6138], ["C", "2i", 0.4611, 0.9957, 0.351], ["O", "2i", 0.1843, 0.68, 0.002], ["O", "2i", 0.4244, 0.3834, 0.8325], ["Cl", "2i", 0.0657, 0.7407, 0.3508]], "relaxed_in": "r²SCAN+rVV10", "starting_structure": "a measured one from the Crystallography Open Database"}, "values": {"r²SCAN_gap_without_the_coupling_eV": 2.54, "r²SCAN_gap_with_the_coupling_eV": 2.53, "valence_top_at": "zone-boundary point k = (0, 0, 0.5)", "conduction_bottom_at": "near k = (0.48, 0.52, 0.37)", "valence_spin_splitting_meV": 0, "valence_spin_splitting_coefficient_α_eV_Å": 0, "conduction_spin_splitting_meV": 0, "conduction_spin_splitting_coefficient_α_eV_Å": 0}, "ground_state": {"method": "r²SCAN+rVV10", "program": "dft", "energy_above_hull_meV_per_atom": 224, "magnetic_order": "none"}, "notes_on_the_results": {"notes": ["Without the coupling, the valence edge at the zone-boundary point k = (0, 0, 0.5) has three levels within 155 meV. With it, the second pair of levels there lies 57 meV lower than the first, and the third 181 meV lower. The closest fit to one threefold level has a split-off energy of 91 meV. That doesn't count as a value, since without the coupling another level lies only 4.9 meV beyond them, and may be among those pairs.", "Without the coupling, the conduction edge isn't a threefold level that lies clear of the other bands, so it gets no split-off energy.", "The remaining notes are on the crystal's structure and ground state.", "Its volume ends 8% smaller than in the measured structure from which it began. The calculation leaves out thermal and zero-point expansion."]}, "run_times": {"this_property": ["r²SCAN single point, 2 runs (54 atoms): 10 s (18 k-points) and 20 s (72 k-points) on 16 vCPUs (AMD EPYC).", "r²SCAN single point with band energies, 2 runs (54 atoms, 18 k-points): 29 s (bands at 75 k-points) and 32 s (bands at 105 k-points) on 16 vCPUs (AMD EPYC).", "r²SCAN+SOC single point with band energies (54 atoms, 18 k-points, with a search for the band edges over many further k-points): 40 s on 16 vCPUs (Intel Xeon).", "Together these used 35 vCPU-minutes."]}}